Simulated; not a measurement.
{"formula": "BaLaNi2Sb2", "space_group": "P-3m1", "property": "Bader charges", "method": {"name": "r²SCAN+rVV10, with Bader's analysis of the density", "program": "our DFT code", "known_error": "In our tests on over 100 crystals, our DFT code's and VASP's mean charges of an element differed by 0.01 e in the median, and by about 0.3 e at most, in perchlorates, where our DFT code's match a calculation with all the electrons."}, "notes": ["A Bader charge is not an oxidation state: in a salt it's usually smaller, and in an alloy it also counts how the atoms share the space.", "Our own script averages the atoms' charges, and gives any maximum of the density on a bond between two like atoms of a non-metal or metalloid to those atoms.", "Electrons between the atoms, as in an electride, count as an atom's unless the density has a maximum there.", "The values leave out spin–orbit coupling."], "values": {"mean_charges_e": {"Ba": 1.26, "La": 1.56, "Ni": -0.49, "Sb": -0.92}, "mean_basin_volumes_Å3": {"Ba": 28.0, "La": 22.4, "Ni": 19.3, "Sb": 32.2}}, "structure": {"cell": {"a": 4.381, "c": 9.239}, "sites": [["Ba", "1a", 0, 0, 0], ["La", "1b", 0, 0, 0.5], ["Ni", "2d", "1/3", "2/3", 0.2808], ["Sb", "2d", "1/3", "2/3", 0.7348]], "relaxed_in": "r²SCAN+rVV10", "starting_structure": "a calculated one from the Alexandria database"}, "ground_state": {"method": "r²SCAN+rVV10", "program": "our DFT code", "energy_above_hull_meV_per_atom": 74, "magnetic_order": "none"}, "run_times": {"this_property": ["Our DFT code, r²SCAN+rVV10 single point with Bader charges (6 atoms, 726 k-points): 22 s on 4 vCPUs (AMD EPYC)."]}}